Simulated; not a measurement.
{"formula": "CaC2", "space_group": "I4/mmm", "property": "relaxed structure and ground state", "method": {"name": "r²SCAN+rVV10", "program": "dft", "in_general": "The crystal is relaxed with density functional theory in a plane-wave PAW code, using r²SCAN+rVV10, with spin. That is r²SCAN, a meta-GGA functional, with the nonlocal rVV10 term for dispersion forces. DFT starts from a learned potential's guess (PET-MAD or PET-OMat) where that lies near the starting structure, and from the starting structure too where the guess goes far. A few collinear magnetic orders are tried wherever a moment survives, and the relaxation keeps the starting symmetry unless such an order lowers it. All this is at 0 K, for perfectly ordered crystals, without zero-point energy, spin–orbit coupling or a Hubbard U."}, "structure": {"cell": {"a": 3.845, "c": 6.381}, "sites": [["Ca", "2a", 0, 0, 0], ["C", "4e", 0, 0, 0.4019]], "relaxed_in": "r²SCAN+rVV10", "starting_structure": "a calculated one from the Materials Project", "before_relaxation": {"space_group": "I4/mmm", "cell": {"a": 3.869, "c": 6.404}, "sites": [["Ca", "2a", 0, 0, 0], ["C", "4e", 0, 0, 0.4021]]}}, "values": {"volume_Å3_per_atom": 15.72, "density_g_per_cm3": 2.26, "formation_energy_eV_per_atom": -0.141, "cohesive_energy_eV_per_atom": 6.02, "band_gap_eV": 1.56, "least_direct_gap_eV": 2.65, "magnetic_order": "none"}, "notes_on_the_results": {"notes": ["Relaxed CaC₂: space group I4/mmm, 3 atoms in the primitive cell, 15.72 Å³ per atom, 2.26 g/cm³", "Neighbours: Ca has 10 C (2 at 2.56 and 8 at 2.79 Å). C has 1 C at 1.25 Å and 5 Ca (1 at 2.56 and 4 at 2.79 Å). The shortest Ca–Ca distance is 3.84 Å.", "Formation energy: −0.141 eV per atom, from fcc Ca (space group Fm-3m) and graphite (space group P6_3/mmc).", "Cohesive energy: 6.02 eV per atom, from free atoms. The elements' own are Ca 2.21, C 7.71.", "Magnetism: no moments survive from a start with parallel spins.", "Band gap (r²SCAN+rVV10): 1.56 eV, indirect, from the zone-boundary point k = (0, 0, 1) to the zone-boundary point k = (0.5, 0.5, 0). The least direct gap is 2.65 eV, at the zone-boundary point k = (0.5, 0.5, 0). Here k is in the reciprocal axes of the conventional cell."]}, "run_times": {"this_calculation": ["r²SCAN+rVV10 single point, 2 runs (3 atoms): 3 s (800 k-points) and 4 s (200 k-points, spin-polarised) on 4 vCPUs (Intel Xeon).", "r²SCAN+rVV10 relaxation (3 atoms, 200 k-points, 6 steps): 4 s on 4 vCPUs (Intel Xeon).", "r²SCAN+rVV10 single point with band energies, 2 runs (3 atoms, 200 k-points): 3 s (bands at 7 k-points) and 4 s (bands at 114 k-points) on 4 vCPUs (Intel Xeon).", "Together these used 72 vCPU-seconds."]}}